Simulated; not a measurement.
{"material": "ScNiSi on 6H-SiC(0001)", "family": "contacts to silicon carbide", "design": {"semiconductor": "6H-SiC", "face": "(0001)", "contact": "ScNiSi"}, "name": "ScNiSi on 6H-SiC(0001)", "semiconductor": "6H-SiC", "semiconductor_face": "(0001)", "contact": "ScNiSi", "contact_structure": "relaxed from COD 1523283", "contact_space_group": "Pnma", "spin": "none, so any magnetic order is left out", "terminating_element": null, "segregated_element": null, "method": "Periodic cells of alternating semiconductor and contact, each with two interfaces and its own orientation of the contact, which takes the strain. The learned potential PET-MAD chose each cell's endings and arrangement. Our DFT code then relaxed all but the semiconductor's middle in r²SCAN (PAW, 480 eV). A barrier joins r²SCAN's Fermi level to the bulk's HSE06 band edges through the electrostatic potential in that middle, with spin–orbit coupling in the valence edge. It is the named face's, and the interface energy is the mean of that face's and the opposite one's. The interface energy is against the bulk semiconductor and the strained contact, whose strain energy is the learned potential's, at the chemical potentials given, which are in the middle of any range that is left free, and against the pure element for any added atoms. That with no reservoir has each cell at the potentials that favour it least, of those that the two crystals allow. A relaxation has settled once its forces are under 0.12 eV/Å and the next step promises under 0.03 eV, or once they are under 0.35 eV/Å and two steps have gained under 0.03 eV.", "check_against_measurements": {"summary": "This method failed its comparison with measurements on such contacts. Against 8 published barriers of cleanly laid or reacted contacts on bare 6H-SiC, it was 0.39 eV off (root mean square), and 0.18 eV too high on average. Seven more, on oxygen-covered 3C-SiC, were 0.71 eV too low. Over all 15, the difference between two contacts was 0.51 eV off, which is worse than the 0.41 eV of predicting none, and had the right sign in only 12 of 23 pairs that differ by 0.2 eV or more. Most compounds, and interface energies, are unchecked. The calculated gaps are 0.11 to 0.14 eV under the measured ones in Hara's thesis (Kyoto University). So these values are this method's, and aren't known to be a real contact's.", "properties": {}}, "notes": ["with one cell, the barrier is that of the arrangement found, and another search could give a different one", "on this polar face the barrier is rough, as the potential's slope in the semiconductor's middle is followed in a straight line to the face", "every interface is clean and at 0 K; the search lets the outer 3 to 4 Å of each crystal mix, which for a reactive metal can take up most or all of the contact, as that may be only 11 Å thick", "the search is short and can miss the lowest arrangement, and the barriers have no image lowering or band bending", "the k-mesh is shifted to leave out the zone's centre, so states at a band's very edge aren't sampled; a negative barrier means that the Fermi level lies in the band, and its size is rough", "VASP supplied the band edges' small steps from the k-mesh to the true extrema, and the spin–orbit shift", "the search could add or remove outer atoms, so the element that meets the contact needn't be the one that usually ends this face"], "electron_barrier_eV": 0.77, "hole_barrier_eV": 2.14, "hse06_band_gap_eV": 2.91, "interface_energy_J_per_m2": 1.79, "interface_energy_with_no_reservoir_J_per_m2": 2.44, "values_are": "means over the cells", "cells_without_a_result": 0, "barrier_standard_error_eV": 0.27, "barrier_standard_error_is": "from the 0.27 eV by which such a contact's cells usually scatter", "chemical_potentials_against_the_elements_eV": {"Si": -0.36, "C": -0.36, "Sc": -1.2, "Ni": -1.2}, "cells": [{"contact_face": "(100)", "contact_strains_percent": [2.1, 2.1], "area_angstrom2": 57.4, "formula": "C63Ni22Sc25Si85", "electron_barrier_eV": 0.77, "hole_barrier_eV": 2.14, "interface_energy_J_per_m2": 1.79, "rough_electron_barrier_at_the_opposite_face_eV": 0.99, "k_mesh": [4, 4, 1], "largest_force_eV_per_angstrom": 0.078, "relaxation_settled": true, "thickest_mixed_layer_angstrom": 0.0, "contact_atoms": 69, "contact_atoms_over_3.6_angstrom_from_the_semiconductors": 56, "structure_from_the_learned_potential": {"lattice_angstrom": [[-1.538, 7.993, 0.0], [-6.153, -5.329, 0.0], [-0.963, 0.432, 41.237]], "species": ["Sc", "Sc", "Sc", "Sc", "Ni", "Ni", "Ni", "Si", "Si", "Ni", "Si", "Si", "Sc", "Sc", "Sc", "Sc", "Sc", "C", "C", "C", "C", "C", "C", "C", "Si", "Si", "Si", "Si", "Si", "Si", "Si", "C", "C", "C", "C", "C", "C", "C", "Si", "Si", "Si", "Si", "Si", "Si", "Si", "C", "C", "C", "C", "C", "C", "C", "Si", "Si", "Si", "Si", "Si", "Si", "Si", "C", "C", "C", "C", "C", "C", "C", "Si", "Si", "Si", "Si", "Si", "Si", "Si", "C", "C", "C", "C", "C", "C", "C", "Si", "Si", "Si", "Si", "Si", "Si", "Si", "C", "C", "C", "C", "C", "C", "C", "Si", "Si", "Si", "Si", "Si", "Si", "Si", "C", "C", "C", "C", "C", "C", "C", "Si", "Si", "Si", "Si", "Si", "Si", "Si", "C", "C", "C", "C", "C", "C", "C", "Si", "Si", "Si", "Si", "Si", "Si", "Si", "C", "C", "C", "C", "C", "C", "C", "Si", "Si", "Si", "Si", "Si", "Si", "Si", "Ni", "Si", "Si", "Sc", "Ni", "Sc", "Sc", "Sc", "Si", "Ni", "Ni", "Si", "Si", "Si", "Ni", "Ni", "Sc", "Sc", "Sc", "Sc", "Ni", "Ni", "Si", "Si", "Si", "Si", "Ni", "Ni", "Sc", "Sc", "Sc", "Sc", "Ni", "Ni", "Si", "Si", "Si", "Si", "Ni", "Ni", "Sc", "Sc", "Sc", "Sc", "Ni", "Ni", "Si", "Si", "Si", "Si", "Ni", "Ni"], "cartesian_positions_angstrom": [[-3.726, -2.201, -15.552], [-4.496, 1.862, -15.553], [-1.927, 4.392, -15.519], [-1.121, 0.387, -15.503], [-3.302, -0.02, -14.203], [-7.003, 1.264, -14.32], [-6.322, -2.705, -14.249], [-6.265, 3.537, -14.221], [-5.538, -0.5, -14.096], [-3.954, 4.06, -13.986], [-2.404, 2.176, -13.759], [-3.205, 6.254, -13.73], [-1.605, 4.431, -12.288], [-4.684, -2.541, -12.129], [-1.592, 7.838, -12.075], [-4.51, 2.668, -12.032], [-3.045, 0.013, -11.83], [-6.155, 3.554, -10.507], [-6.189, -1.773, -10.444], [-1.516, 6.176, -10.422], [-3.057, 3.59, -10.41], [-4.556, 0.941, -10.406], [-3.17, -1.748, -10.402], [-1.51, 0.798, -10.401], [-6.182, -3.555, -9.801], [-4.604, 4.481, -9.789], [-6.136, 1.743, -9.784], [-2.996, 1.821, -9.738], [-4.691, -0.849, -9.74], [-1.542, -0.982, -9.739], [-1.533, 4.437, -9.694], [-6.149, -3.558, -7.896], [-6.151, 1.784, -7.888], [-4.625, 4.441, -7.888], [-3.059, 1.778, -7.858], [-4.633, -0.875, -7.858], [-1.545, -0.91, -7.858], [-1.537, 4.439, -7.83], [-7.693, 2.662, -7.25], [-4.621, -2.664, -7.247], [-4.613, 2.668, -7.248], [-3.079, -0.003, -7.237], [-1.525, 2.657, -7.222], [-3.088, 5.318, -7.221], [-6.156, 0.014, -7.219], [-4.618, -2.665, -5.353], [-6.156, 0.005, -5.337], [-3.078, -0.001, -5.347], [-4.615, 2.665, -5.354], [-0.0, -0.001, -5.355], [-1.534, 2.662, -5.339], [-3.082, 5.325, -5.338], [-6.152, -3.556, -4.717], [-1.539, 4.44, -4.714], [-4.616, -0.889, -4.718], [-6.153, 1.78, -4.717], [-1.539, -0.888, -4.719], [-3.077, 1.776, -4.719], [-4.619, 4.44, -4.717], [-6.153, -3.553, -2.831], [-1.538, 4.441, -2.831], [-4.615, -0.888, -2.831], [-6.153, 1.776, -2.831], [-1.538, -0.888, -2.831], [-3.077, 1.776, -2.831], [-4.615, 4.441, -2.831], [-1.538, 0.888, -2.204], [-3.077, 3.553, -2.204], [-6.153, -1.776, -2.204], [-1.538, 6.217, -2.204], [-3.077, -1.776, -2.204], [-4.615, 0.888, -2.204], [-6.153, 3.553, -2.204], [-1.538, 0.888, -0.317], [-3.077, 3.553, -0.317], [-6.153, -1.776, -0.317], [-1.538, 6.217, -0.317], [-3.077, -1.776, -0.317], [-4.615, 0.888, -0.317], [-6.153, 3.553, -0.317], [-4.615, -2.664, 0.314], [-6.153, 0.0, 0.314], [-3.077, 0.0, 0.314], [-4.615, 2.664, 0.314], [0.0, 0.0, 0.314], [-1.538, 2.664, 0.314], [-3.077, 5.329, 0.314], [-4.615, -2.664, 2.206], [-6.153, 0.0, 2.206], [-3.077, 0.0, 2.206], [-4.615, 2.664, 2.206], [0.0, 0.0, 2.206], [-1.538, 2.664, 2.206], [-3.077, 5.329, 2.206], [-1.538, 0.888, 2.831], [-3.077, 3.553, 2.831], [-6.153, -1.776, 2.831], [-1.538, 6.217, 2.831], [-3.077, -1.776, 2.831], [-4.615, 0.888, 2.831], [-6.153, 3.553, 2.831], [-1.538, 0.89, 4.728], [-3.079, 3.553, 4.729], [-6.152, -1.769, 4.723], [-1.54, 6.222, 4.724], [-3.08, -1.779, 4.726], [-4.612, 0.884, 4.724], [-6.15, 3.551, 4.721], [-6.147, -3.545, 5.333], [-1.541, 4.446, 5.34], [-4.612, -0.889, 5.356], [-6.147, 1.774, 5.339], [-1.546, -0.89, 5.345], [-3.08, 1.774, 5.35], [-4.619, 4.441, 5.352], [-6.142, -3.54, 7.216], [-1.541, 4.447, 7.232], [-6.144, 1.774, 7.234], [-1.549, -0.896, 7.246], [-3.083, 1.777, 7.256], [-4.623, 4.444, 7.258], [-4.609, -0.886, 7.27], [-7.693, 2.676, 7.8], [-1.526, 2.666, 7.832], [-6.158, -0.005, 7.856], [-4.618, 2.678, 7.875], [-3.081, 5.313, 7.877], [-3.071, 0.005, 7.89], [-4.619, -2.662, 7.904], [-0.006, 0.018, 9.659], [-1.519, 2.655, 9.703], [-6.16, -0.012, 9.752], [-3.086, 5.284, 9.803], [-4.628, 2.696, 9.82], [-4.633, -2.656, 9.835], [-3.047, 0.014, 9.847], [-6.189, 1.792, 10.264], [-1.477, -0.929, 10.337], [-3.056, 1.829, 10.369], [-1.55, 4.374, 10.418], [-4.61, -0.863, 10.442], [-6.186, -3.584, 10.465], [-4.648, 4.468, 10.541], [-6.171, 0.164, 11.893], [-1.542, 7.221, 12.316], [-2.064, 2.695, 12.487], [-2.781, 0.154, 12.654], [-0.272, 1.378, 12.686], [-5.143, 2.655, 12.907], [-2.964, 5.082, 12.925], [-4.667, -2.093, 12.989], [-6.289, 0.095, 14.202], [-0.889, 3.164, 14.428], [-1.815, 7.198, 14.49], [-5.454, -3.985, 14.711], [-3.196, 2.699, 14.793], [-2.574, -1.338, 14.917], [-4.068, 0.501, 15.037], [-4.742, 4.424, 15.11], [-5.886, 2.096, 16.241], [-5.17, -1.719, 16.249], [-1.536, 0.958, 16.217], [-2.219, 4.964, 16.2], [-3.397, 2.692, 17.329], [-2.61, -1.346, 17.412], [-4.138, 0.451, 17.536], [-4.958, 4.444, 17.523], [-1.099, 3.109, 18.08], [-1.866, 7.115, 18.076], [-6.459, 0.012, 18.27], [-5.697, -3.986, 18.282], [-5.29, 2.305, 19.367], [-4.523, -1.696, 19.373], [-2.071, 0.849, 19.403], [-2.84, 4.844, 19.392], [-0.908, 3.144, 20.506], [-1.672, 7.143, 20.512], [-6.272, 0.042, 20.7], [-5.502, -3.957, 20.702], [-3.191, 2.71, 21.228], [-2.415, -1.293, 21.226], [-3.974, 0.482, 21.463], [-4.749, 4.485, 21.424], [-5.93, 2.166, 22.537], [-5.174, -1.809, 22.542], [-1.459, 0.971, 22.575], [-2.212, 4.959, 22.579], [-3.409, 2.662, 23.611], [-2.645, -1.33, 23.605], [-4.19, 0.44, 23.918], [-4.954, 4.439, 23.86], [-1.129, 3.096, 24.459], [-1.901, 7.102, 24.416], [-6.492, 0.012, 24.601], [-5.718, -3.998, 24.459]]}, "structure_relaxed_in_r2scan": {"lattice_angstrom": [[-1.538, 7.993, 0.0], [-6.153, -5.329, 0.0], [-0.943, 0.449, 41.255]], "species": ["Sc", "Sc", "Sc", "Sc", "Ni", "Ni", "Ni", "Si", "Si", "Ni", "Si", "Si", "Sc", "Sc", "Sc", "Sc", "Sc", "C", "C", "C", "C", "C", "C", "C", "Si", "Si", "Si", "Si", "Si", "Si", "Si", "C", "C", "C", "C", "C", "C", "C", "Si", "Si", "Si", "Si", "Si", "Si", "Si", "C", "C", "C", "C", "C", "C", "C", "Si", "Si", "Si", "Si", "Si", "Si", "Si", "C", "C", "C", "C", "C", "C", "C", "Si", "Si", "Si", "Si", "Si", "Si", "Si", "C", "C", "C", "C", "C", "C", "C", "Si", "Si", "Si", "Si", "Si", "Si", "Si", "C", "C", "C", "C", "C", "C", "C", "Si", "Si", "Si", "Si", "Si", "Si", "Si", "C", "C", "C", "C", "C", "C", "C", "Si", "Si", "Si", "Si", "Si", "Si", "Si", "C", "C", "C", "C", "C", "C", "C", "Si", "Si", "Si", "Si", "Si", "Si", "Si", "C", "C", "C", "C", "C", "C", "C", "Si", "Si", "Si", "Si", "Si", "Si", "Si", "Ni", "Si", "Si", "Sc", "Ni", "Sc", "Sc", "Sc", "Si", "Ni", "Ni", "Si", "Si", "Si", "Ni", "Ni", "Sc", "Sc", "Sc", "Sc", "Ni", "Ni", "Si", "Si", "Si", "Si", "Ni", "Ni", "Sc", "Sc", "Sc", "Sc", "Ni", "Ni", "Si", "Si", "Si", "Si", "Ni", "Ni", "Sc", "Sc", "Sc", "Sc", "Ni", "Ni", "Si", "Si", "Si", "Si", "Ni", "Ni"], "cartesian_positions_angstrom": [[-3.74, -2.207, -15.55], [-4.528, 1.854, -15.558], [-1.912, 4.403, -15.521], [-1.093, 0.394, -15.487], [-3.295, -0.025, -14.197], [-6.997, 1.28, -14.352], [-6.324, -2.682, -14.284], [-6.262, 3.546, -14.199], [-5.532, -0.476, -14.109], [-3.944, 4.062, -13.984], [-2.41, 2.169, -13.759], [-3.213, 6.257, -13.719], [-1.61, 4.415, -12.305], [-4.673, -2.545, -12.16], [-1.584, 7.831, -12.082], [-4.518, 2.658, -12.067], [-3.036, 0.031, -11.829], [-6.154, 3.552, -10.509], [-6.183, -1.771, -10.446], [-1.518, 6.18, -10.417], [-3.06, 3.586, -10.411], [-4.56, 0.932, -10.411], [-3.159, -1.749, -10.402], [-1.508, 0.807, -10.399], [-6.174, -3.551, -9.804], [-4.602, 4.476, -9.795], [-6.136, 1.742, -9.788], [-3.007, 1.82, -9.741], [-4.68, -0.86, -9.744], [-1.535, -0.971, -9.738], [-1.533, 4.438, -9.703], [-6.148, -3.558, -7.894], [-6.147, 1.784, -7.887], [-4.625, 4.442, -7.888], [-3.058, 1.778, -7.859], [-4.631, -0.874, -7.857], [-1.544, -0.91, -7.856], [-1.535, 4.439, -7.836], [-7.69, 2.662, -7.252], [-4.619, -2.663, -7.249], [-4.612, 2.669, -7.249], [-3.078, -0.002, -7.239], [-1.524, 2.659, -7.227], [-3.086, 5.317, -7.226], [-6.155, 0.012, -7.223], [-4.616, -2.664, -5.35], [-6.155, 0.006, -5.336], [-3.077, -0.001, -5.345], [-4.613, 2.665, -5.351], [0.001, -0.0, -5.352], [-1.532, 2.662, -5.339], [-3.08, 5.323, -5.338], [-6.15, -3.555, -4.718], [-1.538, 4.44, -4.716], [-4.616, -0.888, -4.719], [-6.153, 1.78, -4.719], [-1.538, -0.889, -4.72], [-3.076, 1.776, -4.72], [-4.618, 4.439, -4.718], [-6.153, -3.553, -2.831], [-1.538, 4.441, -2.831], [-4.615, -0.888, -2.831], [-6.153, 1.776, -2.831], [-1.538, -0.888, -2.831], [-3.077, 1.776, -2.831], [-4.615, 4.441, -2.831], [-1.538, 0.888, -2.204], [-3.077, 3.553, -2.204], [-6.153, -1.776, -2.204], [-1.538, 6.217, -2.204], [-3.077, -1.776, -2.204], [-4.615, 0.888, -2.204], [-6.153, 3.553, -2.204], [-1.538, 0.888, -0.317], [-3.077, 3.553, -0.317], [-6.153, -1.776, -0.317], [-1.538, 6.217, -0.317], [-3.077, -1.776, -0.317], [-4.615, 0.888, -0.317], [-6.153, 3.553, -0.317], [-4.615, -2.664, 0.314], [-6.153, 0.0, 0.314], [-3.077, 0.0, 0.314], [-4.615, 2.664, 0.314], [0.0, 0.0, 0.314], [-1.538, 2.664, 0.314], [-3.077, 5.329, 0.314], [-4.615, -2.664, 2.206], [-6.153, 0.0, 2.206], [-3.077, 0.0, 2.206], [-4.615, 2.664, 2.206], [0.0, 0.0, 2.206], [-1.538, 2.664, 2.206], [-3.077, 5.329, 2.206], [-1.538, 0.888, 2.831], [-3.077, 3.553, 2.831], [-6.153, -1.776, 2.831], [-1.538, 6.217, 2.831], [-3.077, -1.776, 2.831], [-4.615, 0.888, 2.831], [-6.153, 3.553, 2.831], [-1.538, 0.886, 4.724], [-3.079, 3.55, 4.725], [-6.151, -1.773, 4.721], [-1.54, 6.217, 4.721], [-3.079, -1.781, 4.721], [-4.611, 0.882, 4.72], [-6.151, 3.549, 4.718], [-6.148, -3.55, 5.337], [-1.539, 4.441, 5.341], [-4.61, -0.892, 5.356], [-6.146, 1.77, 5.337], [-1.545, -0.895, 5.345], [-3.078, 1.772, 5.349], [-4.619, 4.439, 5.35], [-6.144, -3.551, 7.215], [-1.539, 4.437, 7.227], [-6.143, 1.766, 7.225], [-1.547, -0.905, 7.239], [-3.079, 1.772, 7.248], [-4.624, 4.439, 7.246], [-4.606, -0.894, 7.263], [-7.691, 2.662, 7.807], [-1.526, 2.659, 7.846], [-6.155, -0.015, 7.859], [-4.617, 2.673, 7.868], [-3.081, 5.302, 7.875], [-3.066, 0.0, 7.891], [-4.621, -2.671, 7.906], [0.005, -0.009, 9.658], [-1.519, 2.644, 9.716], [-6.144, -0.025, 9.744], [-3.084, 5.273, 9.781], [-4.621, 2.688, 9.79], [-4.638, -2.673, 9.82], [-3.038, 0.004, 9.84], [-6.167, 1.778, 10.273], [-1.479, -0.954, 10.34], [-3.07, 1.821, 10.377], [-1.546, 4.378, 10.431], [-4.588, -0.887, 10.46], [-6.182, -3.609, 10.469], [-4.648, 4.464, 10.538], [-6.195, 0.188, 11.889], [-1.561, 7.23, 12.296], [-2.073, 2.715, 12.52], [-2.809, 0.168, 12.635], [-0.315, 1.366, 12.693], [-5.18, 2.68, 12.934], [-2.989, 5.088, 12.904], [-4.732, -2.049, 13.001], [-6.31, 0.112, 14.2], [-0.897, 3.174, 14.462], [-1.812, 7.231, 14.458], [-5.469, -3.97, 14.699], [-3.215, 2.712, 14.792], [-2.56, -1.319, 14.897], [-4.094, 0.49, 15.02], [-4.764, 4.454, 15.136], [-5.868, 2.12, 16.232], [-5.136, -1.714, 16.249], [-1.549, 0.97, 16.241], [-2.22, 4.97, 16.216], [-3.343, 2.705, 17.445], [-2.572, -1.329, 17.428], [-4.12, 0.467, 17.5], [-4.914, 4.451, 17.527], [-1.047, 3.125, 18.127], [-1.828, 7.124, 18.108], [-6.419, 0.027, 18.235], [-5.65, -3.977, 18.251], [-5.315, 2.307, 19.37], [-4.54, -1.687, 19.368], [-2.06, 0.859, 19.415], [-2.822, 4.858, 19.418], [-0.954, 3.148, 20.591], [-1.718, 7.143, 20.574], [-6.31, 0.044, 20.682], [-5.543, -3.948, 20.682], [-3.234, 2.714, 21.256], [-2.461, -1.289, 21.253], [-4.019, 0.485, 21.413], [-4.798, 4.483, 21.42], [-5.919, 2.182, 22.536], [-5.154, -1.795, 22.542], [-1.484, 0.974, 22.602], [-2.231, 4.966, 22.592], [-3.383, 2.679, 23.642], [-2.619, -1.328, 23.641], [-4.161, 0.45, 23.932], [-4.934, 4.441, 23.869], [-1.11, 3.103, 24.466], [-1.881, 7.101, 24.428], [-6.461, 0.016, 24.608], [-5.695, -3.989, 24.5]]}}], "notes_on_the_results": {"notes": ["the search could add or remove atoms at the chemical potentials given, as if from a reservoir, and the interface energy includes what that gained; had the two crystals been their only source, with pure elements left over, the same cells would give 2.44 J/m², or less if those elements reacted in turn"]}, "run_times": ["structure search with the learned potential PET-MAD (195 atoms): 986 s on 16 vCPUs (AMD EPYC).", "r²SCAN relaxation in our DFT code (195 atoms): 210 s on 16 vCPUs (AMD EPYC).", "r²SCAN single point in our DFT code (195 atoms): 2,080 s on 16 vCPUs (Intel Xeon)."]}